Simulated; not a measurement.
{"formula": "Sn5Te6", "space_group": "R-3m", "property": "phonon-limited electrical resistivity", "method": {"name": "Harmonic phonons and their coupling to the electrons by linear response in r²SCAN, without spin–orbit coupling, and then the Boltzmann equation, whose result our own script scales to the converged plasma energy", "program": "dft", "known_error": "In our tests it gave 0.35 to 1.6 times the measured resistivities of 37 compounds, and typically 0.85 times."}, "notes": ["The mesh of phonons stands for a supercell 18 Å wide. The electrons' smearing of 0.4 eV, with which the phonons were calculated, can hide a weak charge-density wave. For the sums over the Fermi surface, the phonons and their coupling were interpolated onto a much denser mesh.", "The resistivity that is given without an axis is the inverse of the conductivity's mean over directions, the mean free path is a mean too, and the plasma energy a root mean square.", "In our tests on 20 superconductors, λ in r²SCAN was typically 1.5 times the value inferred from experiment."], "caution": "Some of these results are doubtful; see the notes after them.", "values": {"resistivity_300K_microohm_cm": 110, "resistivity_by_axis_300K_microohm_cm": {"a": 99, "c": 140}, "resistivity_rise_300K_percent_per_K": 0.34, "resistivity_77K_microohm_cm": 25, "resistivity_of_8nm_wire_along_best_of_three_axes_300K_microohm_cm": 130, "current_weighted_mean_free_path_300K_nm": 3.9, "drude_lifetime_300K_fs": 6.9, "electronic_thermal_conductivity_by_wiedemann_franz_300K_W_per_m_K": 6.7, "plasma_energy_eV": 2.5, "plasma_energy_by_axis_eV": {"a": 2.7, "c": 2.1}, "root_mean_square_fermi_speed_1e6_m_per_s": 0.46, "states_of_both_spins_at_fermi_level_per_eV_per_atom": 0.39, "electron_phonon_coupling_lambda": 0.53, "transport_electron_phonon_coupling": 0.58, "phonon_energy_below_which_half_of_the_transport_coupling_lies_meV": 7.5, "phonon_energy_below_which_half_of_the_resistivity_at_77K_lies_meV": 7.1}, "structure": {"cell": {"a": 4.34, "c": 64.353}, "sites": [["Sn", "3a", 0, 0, 0], ["Sn", "6c", 0, 0, 0.2744], ["Sn", "6c", 0, 0, 0.4524], ["Te", "6c", 0, 0, 0.0855], ["Te", "6c", 0, 0, 0.1897], ["Te", "6c", 0, 0, 0.3617]], "relaxed_in": "r²SCAN+rVV10", "starting_structure": "a calculated one, made by putting other elements into a structure from the Materials Project or the Crystallography Open Database and relaxing it with the learned potential PET-OMat"}, "ground_state": {"method": "r²SCAN+rVV10", "program": "dft", "energy_above_hull_meV_per_atom": 0, "magnetic_order": "none"}, "notes_on_the_results": {"notes": ["The values aren't for the structure given, but for the one to which it relaxes again in r²SCAN without dispersion forces, where its volume is 2.9% larger.", "The density of states is averaged over much less than 0.1 eV, and a mean over that range differs from it.", "In μΩ cm, the resistivity is 1207 times the transport coupling, λ_tr, over the square of the plasma energy in eV, times 0.99 for how fully 300 K excites the phonons, and times 1.01 for the rest: the current favours the states that scatter least, and the bands change within kT of the Fermi level. The rise with temperature and the value at 77 K are by Ziman's formula, which at 77 K lay 10 to 80% above the full Boltzmann equation in our tests.", "The wire is a square one along a, the best of three directions at right angles, whose walls scatter every electron diffusely. Wires in other directions may differ: in our two tests on cubic metals, they gave up to 7% more in NiAl, and about twice as much in ReO₃.", "The mean free path isn't scaled to the converged plasma energy, and its convergence with the mesh for the Fermi surface wasn't checked. With an eighth of the points on the mesh for the Fermi surface, the resistivity comes out 11% higher, and changes by up to 14% along single directions, and the wire's differs by 6%. That is usually mostly the coarser mesh's own error, and no error bar. The density of states on the mesh for the Fermi surface is 4% above the converged one, so λ is probably about as much too high. The figure that is given for the states at the Fermi level is the converged one, and not the mesh's. The phonons' own mesh wasn't refined. At q = (0, 0, 1.5) and q = (0.5, 0, 0.5) in the reciprocal axes of the cell that is given, where a distortion would double the primitive cell, the phonons are merely interpolated, so an instability there could be missed. Plainly interpolated, some phonons would be imaginary, and only their correction on a finer mesh of k-points makes them real, so λ is rougher than usual."]}, "run_times": {"this_property": ["r²SCAN single point (11 atoms, 49 k-points): 4 s on 4 vCPUs (AMD EPYC 9R45).", "r²SCAN relaxation, 2 runs (11 atoms): 38 s (242 k-points, 5 steps) and 59 s (169 k-points, 7 steps) on 4 vCPUs.", "r²SCAN DFPT electron–phonon coupling with its ground state, Boltzmann resistivity and Eliashberg equations (11 atoms, 128 k-points, 16-point q-mesh, 3,456-point fine k- and q-mesh): 6.7 h on 60 vCPUs (Intel Xeon).", "Together these used 401 vCPU-hours."]}}